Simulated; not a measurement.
{"property": "capture of carriers at a defect's level", "host": "wurtzite ZnO", "formula": "ZnO", "space_group": "P6_3mc", "defect": "F on a site of O next to N on a site of O", "symbol": "F_O–N_O", "level": "(+1/0)", "series": ["Capture at the levels of F_O–N_O in wurtzite ZnO", "Capture at the (+1/0) level of F_O in wurtzite ZnO, alone and with a neighbouring defect", "Capture at the (+1/0) level of N_O in wurtzite ZnO, alone and with a neighbouring defect"], "method": "Every value is calculated by DFT, and not measured, in our plane-wave PAW DFT code. Each is under its method's name: the screened hybrid HSE06; DD-r²SCAN, which is r²SCAN with a share of 1/ε∞ = 0.229 of unscreened exact exchange; the middle-range hybrid HISS; or plain r²SCAN, whose gap is too narrow. The cell has 140 sites, on r²SCAN's lattice, with one mean-value k-point and smooth cutoffs centred on 510 eV (HSE06 and HISS) and 570 eV (DD-r²SCAN and r²SCAN). Each charge's start came from a search of many sites, shapes and spins in r²SCAN and HSE06, on an earlier build. HSE06 relaxed those starts. To find two states that a downhill path joins, one charge's structure is then given the other charge and relaxed. Each method relaxed both states at those spins, and followed each along the line through the minima, with closed shells kept unpolarised. Lower electronic states were searched for at both minima's structures, and not at the other points. The points take a looser SCF tolerance than the default, which moved a test's energy by under 0.2 meV. Where the carrier leaves its orbital on the defect, the difference of the two curves is extended as a straight line. Levels have Kumagai and Oba's correction (Phys. Rev. B 89, 195205), and count from that method's own band edges. The ions beyond the cell are added, as a second vibration that a point charge displaces, to the relaxation energies, Huang–Rhys factors, light, barriers and cross-sections. Cross-sections follow Alkauskas, Yan and Van de Walle (Phys. Rev. B 90, 075202), on each method's anharmonic curves. All take HSE06's electron–phonon coupling with the bands within 26 meV of the edge, uncorrected for the cell's charge, and a point charge's Sommerfeld factor at HSE06's harmonic mean mass. That analysis is by our own code. There is no spin–orbit coupling, dispersion term, vibrational entropy or narrowing of the gap by vibrations.", "lab_check": {"result": "This kind missed most of the marks that were set before it was compared with measurements. Only its levels passed. The figures are HSE06's, mostly for Si, Ge and GaN, and no gate oxide or silicon nitride was checked.", "levels": "Passed in HSE06 and DD-r²SCAN, and missed in the other two. 55 of 57 were found, and missed by 0.13 eV on average (10% of the gap), and by up to 0.67. DD-r²SCAN's missed by 0.13, HISS's by 0.18 and r²SCAN's by 0.28. Differences within a host missed by 0.14 eV, which is 90% of their mean size, though those over 0.2 eV had the right sign in 93% of pairs. The only three in oxides (Ga₂O₃ and ZnO) were all about 0.4 eV too shallow (34 to 71% of their depth). HSE06's gaps of GaN and AlN are 8% too narrow, and the other hybrids' 5 to 16% too wide. Oxides' gaps may be further off.", "relaxation_energies": "Missed. 20 were too large by 0.17 eV on average (53% of the measured mean), as an offset and not a factor, and the other hybrids' were larger still. In GaN about 0.07 eV of that comes from how the measured ones are defined. Changes within a host were good to 28%, and those over 0.1 eV had the right sign in 96% of pairs. Ten phonon energies were 37% too low, largely as they leave out the ions beyond the cell.", "light": "Missed. All 16 energies were too low, by 0.45 eV on average (17%; DD-r²SCAN's missed by 12% and HISS's by 11%) and by up to 1.3 in ZnO, though changes over 0.2 eV within a host all had the right sign. Ten widths in GaN were within 11% on average, but their order was unreliable.", "cross_sections": "Missed badly. 30 of 44 got a value. The 16 that release under three times their relaxation energy were off by a median factor of 10, and by up to 10⁵. The other 14 were off by a median factor of about 6,000, and by up to 10¹⁰ or more, nearly all too low, as were all 7 at attractive centres.", "barriers": "Missed. The cross-sections' own had a value for only 11, which missed by 0.02 eV on average, or as much as their size. Of the 16 classical barriers on the curves, 8 were under 0.1 eV, and the rest were 0.12 to 2.3 eV. So a high barrier or a small cross-section here doesn't show that the real capture is slow."}, "known_error": "A random sample, of 69 levels of 25 defects, was repeated in HSE06 in a cell about twice as large, at one k-point. In gaps over 2 eV the levels moved by 0.3% of the gap on average, the relaxation energies by 1.5% of their mean and the barriers by 5% of theirs. In narrower gaps those were 1.3%, 7% and 27%, the last mostly in a few cases. Cross-sections typically moved under twofold, but at worst by over 10⁵ (in Ge). By the later, fuller set of those repeats, about one in nine distances between the minima, and one in seven Huang–Rhys factors, moved by 10% or more. Searching 26 crossings in all coordinates changed their barriers by about 20% of their mean, and lowered 5 by over 0.1 eV. In a small cell, VASP's HSE06 repeated 172 sums of the two relaxation energies to 0.3% of their mean in the wider gaps, and to 0.5% in the narrower. In one more it ended in another electronic state, and was 55% higher. A barrier that rests on an extended curve is rough. Searching 61 defects again, with three times the random moves, found a lower state at 7 of their 183 stable charges (4%).", "definitions": "Q is the mass-weighted distance along the straight line from the higher charge's minimum (x = 0) to the lower's (x = 1). A charge's relaxation energy is its energy at the other's structure above its own minimum. Its phonon energy is from the cell's curvature along Q about that minimum, and its Huang–Rhys factor counts the phonons in its relaxation. A barrier on the curves is the least classical energy at which the two states meet, with the carrier at its band's edge. Tunnelling or a crossing off the line can make a real activation energy far lower, and a repulsive centre's field adds to it. Marcus's is (released − λ)²/4λ, for the mean relaxation energy λ, where the two are within twofold. A capture is inverted if it releases more than the final charge's relaxation energy. Light's energies are vertical ones, between the level and that band's edge. They're given where they lie in the gap and both charges keep the carrier on the defect, and don't show that it glows. A width is at half height, for a Gaussian. It takes one vibration along the line for all those in the cell, and so is narrower than they would give wherever soft and stiff ones both take part. A cross-section is for direct capture by many phonons alone, into one final structure, and is the coefficient over √(3kT/m), with the density-of-states mass. It leaves out capture through excited or hydrogen-like states, other vibrations, Auger capture and light, so a real one can be far larger. The carrier is taken to be in its band, though many oxides trap holes by themselves. A host's atom between the sites, with an empty site beside it, has sometimes just swung aside by about 1 Å, with its bonds whole. A small v is a vacancy.", "band_gap_eV": {"HSE06": 2.54, "DD-r²SCAN": 3.35, "HISS": 3.46, "r²SCAN": 1.26}, "level_above_valence_band_eV": {"HSE06": 0.97, "DD-r²SCAN": 1.48, "HISS": 1.51, "r²SCAN": 0.27}, "distance_between_the_minima_u½Å": {"HSE06": 2.03, "DD-r²SCAN": 2.12, "HISS": 2.2, "r²SCAN": 1.61}, "longest_move_of_an_atom_Å": {"HSE06": 0.1, "DD-r²SCAN": 0.11, "HISS": 0.15, "r²SCAN": 0.09}, "part_of_each_relaxation_energy_from_ions_beyond_the_cell_eV": 0.21, "states": [{"charge": 1, "net_spin_μB": 1, "structure_in_HSE06": "One N lies on a 4-fold site of O, with 4 Zn at 1.91 to 2.04 Å. One F lies on a 4-fold site of O, with 4 Zn at 2.15 to 2.24 Å. Those two atoms are 3.21 Å apart.", "relaxation_is_a_rough_one_from_an_extended_curve_in": "r²SCAN", "relaxation_energy_eV": {"HSE06": 0.65, "DD-r²SCAN": 0.72, "HISS": 0.82, "r²SCAN": 0.41}, "phonon_energy_meV": {"HSE06": 30, "DD-r²SCAN": 31, "HISS": 32, "r²SCAN": 27}, "Huang_Rhys_factor": {"HSE06": 18.0, "DD-r²SCAN": 20.0, "HISS": 22.0, "r²SCAN": 11.0}}, {"charge": 0, "net_spin_μB": 0, "structure_in_HSE06": "One N lies on a 4-fold site of O, with 4 Zn at 1.88 to 1.92 Å. One F lies on a 4-fold site of O, with 4 Zn at 2.13 to 2.33 Å. Those two atoms are 3.32 Å apart.", "relaxation_energy_eV": {"HSE06": 0.73, "DD-r²SCAN": 0.81, "HISS": 0.97, "r²SCAN": 0.49}, "phonon_energy_meV": {"HSE06": 33, "DD-r²SCAN": 34, "HISS": 39, "r²SCAN": 31}, "Huang_Rhys_factor": {"HSE06": 19.0, "DD-r²SCAN": 20.0, "HISS": 22.0, "r²SCAN": 12.0}}], "electron_capture": {"reaction": "F_O–N_O(+1) + e⁻ → F_O–N_O(0)", "centre": "attractive", "energy_released_eV": {"HSE06": 1.58, "DD-r²SCAN": 1.87, "HISS": 1.95, "r²SCAN": 0.99}, "Marcus's_barrier_eV": {"HSE06": 0.28, "DD-r²SCAN": 0.39, "HISS": 0.31, "r²SCAN": 0.16}, "emitted_light_eV": {"HSE06": 0.84, "DD-r²SCAN": 1.06, "HISS": 0.97, "r²SCAN": 0.5}, "its_width_at_0_K_eV": {"HSE06": 0.42, "DD-r²SCAN": 0.44, "HISS": 0.49, "r²SCAN": 0.37}, "absorbed_light_that_frees_the_carrier_eV": {"HSE06": 2.23, "DD-r²SCAN": 2.59, "HISS": 2.76}, "doubts_on_the_cross_section": "The coupling along the line is very weak, as it is where symmetry forbids it, so other vibrations, or a band just past the edge, may carry the capture. An attractive centre often captures much faster through its hydrogen-like states.", "direct_multiphonon_cross_section_at_300_K_cm²": {"HSE06": 6.2e-21, "DD-r²SCAN": 6.1e-22, "HISS": 5.3e-21, "r²SCAN": 8.4e-20}, "its_range_among_the_hybrids_in_decades": 1.0, "in_HSE06": {"coupling_eV_per_u½Å": 0.0002, "coupling_taken_at": "F_O–N_O(0)", "Sommerfeld_factor_at_300_K": 8.9, "coefficient_at_300_K_cm³_per_s": 1.5e-13, "cross_section_cm²": {"150 K": 2.5e-21, "450 K": 1.5e-20}, "its_activation_energy_near_300_K_eV": 0.05}}, "hole_capture": {"reaction": "F_O–N_O(0) + h⁺ → F_O–N_O(+1)", "centre": "neutral", "energy_released_eV": {"HSE06": 0.97, "DD-r²SCAN": 1.48, "HISS": 1.51, "r²SCAN": 0.27}, "barrier_rests_on_an_extended_curve_in": "HSE06, HISS and r²SCAN", "barrier_on_the_curves_eV": {"HSE06": 0.05, "r²SCAN": 0.01}, "Marcus's_barrier_eV": {"HSE06": 0.03, "DD-r²SCAN": 0.17, "HISS": 0.11, "r²SCAN": 0.02}, "emitted_light_eV": {"HSE06": 0.32, "DD-r²SCAN": 0.76, "HISS": 0.7}, "its_width_at_0_K_eV": {"DD-r²SCAN": 0.4, "HISS": 0.42}, "absorbed_light_that_frees_the_carrier_eV": {"HSE06": 1.7, "DD-r²SCAN": 2.29, "HISS": 2.49, "r²SCAN": 0.76}, "direct_multiphonon_cross_section_at_300_K_cm²": {"HSE06": 9.1e-15, "DD-r²SCAN": 9.4e-17, "HISS": 3e-16, "r²SCAN": 1.1e-14}, "its_range_among_the_hybrids_in_decades": 2.0, "in_HSE06": {"coupling_eV_per_u½Å": 0.041, "coupling_taken_at": "F_O–N_O(+1)", "Sommerfeld_factor_at_300_K": 1.0, "coefficient_at_300_K_cm³_per_s": 8.1e-08, "cross_section_cm²": {"150 K": 9.7e-15, "450 K": 9.1e-15}, "its_activation_energy_near_300_K_eV": 0.0}}, "agreement_between_methods": {"the_level_lies": {"in the gap's lower half": "HSE06, DD-r²SCAN, HISS and r²SCAN"}, "the_lower_barrier_on_the_curves_is": {"the hole's": "HSE06, DD-r²SCAN and r²SCAN", "neither, within 0.05 eV or both too high": "HISS"}, "the_electron's_capture_is": {"inverted": "HSE06, DD-r²SCAN, HISS and r²SCAN"}, "the_hole's_capture_is": {"inverted": "HSE06, DD-r²SCAN and HISS", "not inverted": "r²SCAN"}, "range_of_λ_among_the_hybrids_as_percent_of_its_mean": 26}, "atoms_in_HSE06": {"orbital_that_takes_the_carrier": "By Löwdin's projections at x = 0.5 and one k-point, which can make like atoms differ, it has 60% on N1 (mostly p), 6% on Zn4 (mostly d) and 6% on Zn3 (mostly d), and 3% on the half of the atoms that is furthest from the defect.", "bonds_and_near_distances_that_change_most_Å_from_+1_to_0": ["Zn4–N1 2.038 → 1.920", "Zn3–N1 2.035 → 1.920", "Zn4–O6 1.953 → 2.017", "Zn3–O5 1.956 → 2.018", "Zn3–O4 1.954 → 2.013", "Zn4–O3 1.954 → 2.012"], "columns": "atom | place at x = 0, in Å from the defect's middle | move to x = 1, in Å | moments at x = 0 and 1, in μB | Bader charges likewise", "nearest_atoms": ["N1 | -0.80 0.47 1.31 | -0.04 0.02 0.05 | 0.60 0.00 | -1.22 -1.55", "F1 | 0.80 -0.47 -1.31 | 0.03 -0.02 -0.02 | 0.00 0.00 | -0.82 -0.82", "Zn1 | -1.03 0.59 -0.58 | -0.02 0.01 0.08 | 0.03 0.00 | 1.26 1.21", "Zn2 | 0.78 -0.45 1.98 | -0.06 0.03 -0.01 | 0.03 0.00 | 1.27 1.24", "Zn3 | -0.91 2.37 2.03 | 0.07 -0.06 -0.05 | 0.07 0.00 | 1.29 1.23", "Zn4 | -2.51 -0.40 2.02 | 0.09 -0.03 -0.04 | 0.07 0.00 | 1.29 1.23", "Zn5 | 2.53 0.57 -0.57 | -0.02 0.00 0.01 | 0.00 0.00 | 1.32 1.32", "Zn6 | 0.77 -2.48 -0.58 | -0.01 0.01 0.01 | 0.00 0.00 | 1.32 1.32", "Zn7 | 0.77 -0.44 -3.47 | 0.00 -0.01 0.01 | 0.00 0.00 | 1.33 1.33", "O1 | 0.72 3.24 1.35 | 0.06 0.09 0.00 | 0.04 0.00 | -1.29 -1.31", "O2 | -2.44 -2.25 1.35 | -0.04 -0.09 0.00 | 0.04 0.00 | -1.29 -1.31", "O3 | -2.47 -0.44 3.98 | -0.02 -0.02 0.01 | 0.01 0.00 | -1.30 -1.31", "O4 | -0.86 2.35 3.98 | 0.01 0.03 0.01 | 0.01 0.00 | -1.30 -1.31", "O5 | -2.48 3.30 1.33 | 0.01 0.02 0.01 | 0.01 0.00 | -1.30 -1.31", "O6 | -4.10 0.50 1.33 | -0.01 -0.02 0.01 | 0.01 0.00 | -1.30 -1.31"]}, "curves_in_HSE06": {"columns": "x | Q in u½Å | the cell's energy in eV above its own minimum, of F_O–N_O(+1) | of F_O–N_O(0). Brackets mark a point that the curve leaves out, as one charge's electrons are changing their state there or before it, and a dash one that wasn't obtained.", "points": ["-2.48 | -5.05 | 2.590 | (5.341)", "-1.81 | -3.67 | 1.393 | 3.721", "-1.17 | -2.39 | 0.596 | 2.334", "-0.56 | -1.15 | 0.139 | 1.251", "0.00 | 0.00 | 0.000 | 0.526", "0.25 | 0.51 | 0.028 | 0.299", "0.50 | 1.02 | 0.111 | 0.135", "0.75 | 1.53 | 0.248 | 0.034", "1.00 | 2.03 | 0.440 | 0.000", "1.51 | 3.07 | (0.981) | 0.145", "2.03 | 4.13 | (1.666) | 0.607", "2.56 | 5.20 | – | 1.405", "3.10 | 6.32 | – | 2.603"]}, "host_crystal": {"primitive_cell_Å": ["3.2354 0.0000 0.0000", "-1.6177 2.8020 0.0000", "0.0000 0.0000 5.2115"], "supercell_matrix": [[2, 4, -1], [1, -3, -1], [-4, -3, -1]], "nearest_image_Å": 12.4, "means_over_directions_in_r²SCAN": {"optical_permittivity": 4.36, "static_permittivity": 9.08, "mean_longitudinal_optical_phonon_meV": 70}, "masses_of_one_band_and_valley_in_HSE06": {"electron": {"density_of_states": 0.25, "harmonic_mean": 0.25}, "hole": {"density_of_states": 1.7, "harmonic_mean": 0.7}}}, "run_times": ["HSE06 relaxation and search for lower electronic states in our DFT code, 3 runs (140 atoms): 19 to 30 s each on one H100.", "HSE06 in our DFT code: both charges' relaxations, the points of both curves, and the searches for lower electronic states (140 atoms): 170 s on one H100.", "HSE06 relaxation of the perfect supercell, and band edges in the primitive cell, in our DFT code (140 atoms): 13 s on one H200.", "HSE06 electron–phonon couplings with the band edges in our DFT code (140 atoms): 118 s on one H100.", "DD-r²SCAN in our DFT code: both charges' relaxations, the points of both curves, and the searches for lower electronic states (140 atoms): 245 s on one H100.", "DD-r²SCAN relaxation of the perfect supercell, and band edges in the primitive cell, in our DFT code (140 atoms): 16 s on one H100.", "HISS in our DFT code: both charges' relaxations, the points of both curves, and the searches for lower electronic states (140 atoms): 294 s on one H100.", "HISS relaxation of the perfect supercell, and band edges in the primitive cell, in our DFT code (140 atoms): 26 s on one H200.", "r²SCAN in our DFT code: both charges' relaxations, the points of both curves, and the searches for lower electronic states (140 atoms): 873 s on 32 vCPUs (AMD EPYC 9755).", "r²SCAN relaxation of the perfect supercell, and band edges in the primitive cell, in our DFT code (140 atoms): 19 s on 32 vCPUs (AMD EPYC 9755)."]}